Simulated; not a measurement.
{"formula": "CsTlRuF6", "space_group": "Imm2", "property": "electric field gradients and quadrupole couplings", "method": {"name": "r²SCAN", "program": "dft", "known_error": "In our tests on 74 crystals, none a known magnet or with a U, 83 quadrupole couplings lay typically 10% from the measured ones, but small ones can be far off, and in four salts with nearly degenerate d orbitals Fe's Mössbauer splittings were mostly 1.6 to 3 times too large."}, "notes": ["The gradients are for atoms at rest. Vzz is the tensor's principal value of largest size. A coupling is the size of eQVzz/h, for the isotope's tabulated quadrupole moment Q (Stone, IAEA, INDC(NDS)-0833, 2021). A site's number counts its element's sites in the structure's order.", "Spin–orbit coupling is left out, which can move the gradients at and beside Tl. In our tests it moved some heavy elements' by next to nothing, and Bi's in Bi₂Se₃ by over half.", "We haven't compared a gradient at Tl with measurement, so the known error doesn't cover it.", "The gradients are those of the magnetic state, whose order, uneven filling of the orbitals or slight distortion can give a site a gradient or an asymmetry that the structure's symmetry forbids. Where it makes a site's atoms differ, the largest is given. An NQR line leaves out the hyperfine field of that order, which would split it.", "The remaining notes are on the crystal's structure and ground state.", "The magnetic orders were compared without spin–orbit coupling, which is strong on Ru, and can change which is lowest.", "r²SCAN can choose the wrong magnetic order, or give one to a crystal that really has none."], "caution": "Some of these results are doubtful; see the notes after them.", "values": {"sites": {"Cs1": {"Vzz_1e21_V_per_m2": 1.92, "asymmetry": 0.0, "Vzz_axis": "along a", "isotope": "133Cs", "quadrupole_coupling_size_MHz": 0.159, "highest_NQR_line_MHz": 0.034}, "Cs2": {"Vzz_1e21_V_per_m2": 2.68, "asymmetry": 0.12, "Vzz_axis": "along b", "isotope": "133Cs", "quadrupole_coupling_size_MHz": 0.222, "highest_NQR_line_MHz": 0.048}, "Tl": {"Vzz_1e21_V_per_m2": -7.33, "asymmetry": 0.82}, "Ru": {"Vzz_1e21_V_per_m2": 21.5, "asymmetry": 0.09, "isotope": "101Ru", "quadrupole_coupling_size_MHz": 239, "highest_NQR_line_MHz": 71.6}, "F1": {"Vzz_1e21_V_per_m2": 11.7, "asymmetry": 0.0}, "F2": {"Vzz_1e21_V_per_m2": 11.6, "asymmetry": 0.19}, "F3": {"Vzz_1e21_V_per_m2": 13.6, "asymmetry": 0.42}, "F4": {"Vzz_1e21_V_per_m2": 12.3, "asymmetry": 0.39}}}, "structure": {"cell": {"a": 6.078, "b": 11.261, "c": 11.142}, "sites": [["Cs", "2a", 0, 0, 0], ["Cs", "2b", 0, 0.5, 0.1197], ["Tl", "4d", 0, 0.1712, 0.3501], ["Ru", "4d", 0, 0.2386, 0.7274], ["F", "4d", 0, 0.128, 0.6006], ["F", "4d", 0, 0.3451, 0.8589], ["F", "8e", 0.2335, 0.3283, 0.651], ["F", "8e", 0.236, 0.1486, 0.8062]], "relaxed_in": "r²SCAN", "starting_structure": "a calculated one from the Alexandria database"}, "ground_state": {"method": "r²SCAN", "program": "dft", "energy_above_hull_meV_per_atom": 36, "magnetic_order": "antiferromagnetic", "kind_of_order_is_decided_in_this_method": false}, "notes_on_the_results": {"notes": ["Where the asymmetry is near 1, Vzz's sign and axis say little.", "The remaining notes are on the crystal's structure and ground state.", "The crystal's relaxation began in space group P312 with 9 atoms in the primitive cell, and didn't keep that symmetry.", "The magnetic order is undecided, since the lowest states are too close to rank with confidence.", "The pattern of the opposed spins is in doubt, since the order that was lowest in rougher runs seems to lack a change of structure by which the ground state gained.", "Without a U, the gap in r²SCAN of a compound with moments on an open d shell can be several times too narrow."]}, "run_times": {"this_property": ["r²SCAN single point with electric field gradients (36 atoms, 96 k-points, spin-polarised): 1.8 min on 16 vCPUs (AMD EPYC)."]}}